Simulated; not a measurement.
{"formula": "RbK2CeI6", "space_group": "R3", "property": "effective masses", "method": {"name": "r²SCAN+U without spin–orbit coupling or phonons, as the bare bands' conductivity masses, averaged over each edge's carriers at 300 K", "program": "The DFT code and BoltzTraP2 26.3.1", "known_error": "Our tests don't cover masses that fail their checks, or that are from a gap under 0.1 eV."}, "notes": ["Carrier masses, by BoltzTraP2 on the DFT code's bands in r²SCAN+U without spin–orbit coupling, whose gap is 2.11 eV. They are averaged over the carriers in all of a band edge's valleys at 300 K, with one relaxation time. Below, k is in the reciprocal axes of the conventional cell. The figures in these notes are only a guide, and aren't given as values.", "Values are capped at 50 mₑ. A heavier mass is only rough, and the interpolation's noise can make it far too light.", "These masses can depend strongly on the U, and with the same U two codes differed by a quarter in one of our tests. Real carriers in such a crystal may hop as small polarons, which are left out.", "The remaining notes are on the crystal's structure and ground state.", "In our tests on UO₂, CeO₂ and CeF₃, the gap in r²SCAN+U was about 1 to 3 eV too narrow (against the measured gaps in Chen and Kaltsoyannis, J. Phys. Chem. C 126, 11426, 2022; Lukens et al., Chemical Science, 2023; and Itoh et al., Journal of Luminescence, 2009).", "r²SCAN+U can choose the wrong magnetic order, or give one to a crystal that really has none."], "caution": "Some of these results are doubtful; see the notes after them.", "values": {"electron_mass_mₑ": null, "hole_mass_mₑ": null}, "structure": {"cell": {"a": 8.774, "c": 23.04}, "sites": [["Rb", "3a", 0, 0, 0], ["K", "3a", 0, 0, 0.1981], ["K", "3a", 0, 0, 0.7111], ["Ce", "3a", 0, 0, 0.5111], ["I", "9b", 0.0476, 0.3479, 0.1035], ["I", "9b", 0.0539, 0.6725, 0.2634]], "relaxed_in": "r²SCAN+U (U = 1 eV on Ce)", "starting_structure": "a calculated one from the Alexandria database"}, "ground_state": {"method": "r²SCAN+U", "program": "dft", "energy_above_hull_meV_per_atom": 29, "magnetic_order": "ferromagnetic", "kind_of_order_is_decided_in_this_method": false}, "notes_on_the_results": {"notes": ["Electrons, whose edge lies at the zone-boundary point k = (0, 0, 1.5): 490 mₑ in the ab plane and 280 along c, with a harmonic mean of 390. Their density-of-states mass, that of one band with both spins which would hold as many carriers as all their valleys do, is 24.6 mₑ. At the edge's own wavevector, the next band of its spin lies 0.02 eV higher. Among the states within 0.1 eV of the edge, that vertical distance falls to zero. The other spin's edge lies about 0.90 eV higher.", "Holes, whose edge lies at the zone-boundary point k = (0.5, 0, 0.5): over 100000 mₑ in all directions. Their band comes within 0.02 eV of that edge at the zone-boundary point k = (0, 0, 1.5), where the gap counts as direct. Their density-of-states mass, that of one band with both spins which would hold as many carriers as all their valleys do, is 18.0 mₑ. At the edge's own wavevector, the next band of its spin lies 0.69 eV lower. Among the states within 0.1 eV of the edge, that vertical distance falls to about 0.68 eV. The other spin's edge lies about 0.69 eV lower.", "The interpolation failed our checks on a uniform k-mesh of 125 points, so these masses are from one of 17,576, with any finer points near the band edges.", "These masses aren't settled, since they fail our usual checks: the holes' interpolated slopes are too far from the calculated ones.", "The remaining notes are on the crystal's structure and ground state.", "The magnetic order is undecided, since the lowest states are too close to rank with confidence. The spins lie 8.8 Å or more apart and hardly couple, so they would be paramagnetic at all but the lowest temperatures."]}, "run_times": {"this_property": ["r²SCAN+U single point with band energies, 33 runs (10 atoms, 128 k-points, spin-polarised): from 76 s (bands at 1 k-point) to 19 min (bands at 735 k-points) on 16 vCPUs (Intel Xeon), summing to 4.3 h.", "BoltzTraP2, band interpolation and Boltzmann transport, 5 runs (10 atoms, 4 bands): from 2 s (23 irreducible k-points) to 28 s (1,388 irreducible k-points) on 4 vCPUs (AMD EPYC), summing to 39 s.", "BoltzTraP2, band interpolation and Boltzmann transport (10 atoms, 4 bands, 3,788 irreducible k-points): 1.9 min on 32 vCPUs (Intel Xeon).", "Together these used 69 vCPU-hours."]}}